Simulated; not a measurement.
{"formula": "Ra2EuB6O12", "space_group": "R-3", "property": "Mössbauer parameters", "of": {"nucleus": "151Eu"}, "method": {"name": "r²SCAN", "program": "dft", "known_error": "In our tests its isomer shifts missed 26 measured ones by 1.3 mm/s on average, of a range of 14."}, "notes": ["The parameters are for atoms at rest. Velocities are for the γ ray of 21.54 keV. The coupling is eQVzz, for the ground level's tabulated quadrupole moment Q of +903 mb (Stone, IAEA, INDC(NDS)-0833, 2021).", "The isomer shift is against EuF₃, from the density at the nucleus by a straight line that is fitted to the measured shifts of 26 sites. It spreads the shifts of Eu(II) about half as widely again as they are measured. For Eu(III) it has held only in oxides and a fluoride. Beside Cl and Br, r²SCAN left that ion partly divalent, and its shift 4 mm/s too low. We haven't compared this nucleus's calculated couplings with measured ones.", "Spin–orbit coupling is left out, which can move the gradients at and beside Eu. In our tests it moved some heavy elements' by next to nothing, and Bi's in Bi₂Se₃ by over half.", "The gradients are those of the magnetic state, whose order, uneven filling of the orbitals or slight distortion can give a site a gradient or an asymmetry that the structure's symmetry forbids.", "In a metal, Eu that is really trivalent or of intermediate valence can come out too nearly divalent, with a shift that is several mm/s too low.", "The remaining notes are on the crystal's structure and ground state.", "Nearly all the compounds of Ra from which the hull is built are copies of like elements' compounds, so a missing competing phase is likelier than usual.", "r²SCAN can make the volume of a compound of divalent Eu 5% too small.", "r²SCAN can choose the wrong magnetic order in a metal."], "caution": "The crystal's structure or ground state is in some doubt; see the notes after the results.", "structure": {"cell": {"a": 7.333, "c": 18.479}, "sites": [["Ra", "6c", 0, 0, 0.2084], ["Eu", "3a", 0, 0, 0], ["B", "18f", 0.0444, 0.2131, 0.5816], ["O", "18f", 0.0059, 0.7478, 0.0895], ["O", "18f", 0.0425, 0.2058, 0.4163]], "relaxed_in": "r²SCAN", "starting_structure": "a guess, made by putting other elements into another crystal's structure, with its cell estimated from like compounds, by learned potentials and a fit to DFT's volumes"}, "values": {"sites": {"Eu": {"isomer_shift_mm_per_s": -13.5, "quadrupole_coupling_mm_per_s": -20.15, "Vzz_1e21_V_per_m2": -16.0, "asymmetry": 0, "Vzz_axis": "along c"}}}, "ground_state": {"method": "r²SCAN", "program": "dft", "energy_above_hull_meV_per_atom": 0, "magnetic_order": "ferromagnetic", "kind_of_order_is_decided_in_this_method": false}, "notes_on_the_results": {"notes": ["No hyperfine field is given, since in our tests at Eu and Gd its contact part was 3 to 8 times the whole measured field.", "The remaining notes are on the crystal's structure and ground state.", "The magnetic order is undecided, since the lowest states are too close to rank with confidence. The spins lie 7.3 Å or more apart and hardly couple, so they would be paramagnetic at all but the lowest temperatures.", "r²SCAN puts europium's filled 4f states too high, which often closes a gap, and then makes its magnetic order unreliable. In that functional the crystal's electrons nearly fill whole bands, so the real one may well be a semiconductor.", "Spin–orbit coupling takes the ground state's density of states at the Fermi level from 0.05 to 0.49 per eV per atom."]}, "run_times": {"this_property": ["r²SCAN single point with electric field gradients, 2 runs (21 atoms, spin-polarised): 28 s (7×7×7 k-mesh) and 2.2 min (9×9×9 k-mesh) on 16 vCPUs."]}}